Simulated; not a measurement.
{"formula": "Cs2GdYO4", "space_group": "P-3m1", "property": "magnetocrystalline anisotropy and orbital moments", "method": {"name": "r²SCAN with spin–orbit coupling, in the projected form, by second variation, and then self-consistently", "program": "dft", "known_error": "On insulators of Gd and Eu in our tests, the results that passed our checks missed the measured anisotropy by up to 0.4 meV for each such atom. r²SCAN has no unique form for spins that can tilt. On 60 random magnets with small cells, in the DFT code but with older PAW data and coarser k-meshes, the spin–orbit part in its multicollinear form, which we trust less, differed from the projected form's by a median of 21%, and had the other sign for 6."}, "notes": ["These values belong to the calculated collinear order, which may well not be the real one, and another order would have others.", "A half-filled f shell has next to no orbital moment, so its own anisotropy is small. In our tests on gadolinium and on compounds of it and of europium, the results that passed our checks missed the measured anisotropy by up to 0.4 meV for each such atom in insulators, in r²SCAN, and by up to 1.8 in metals, in PBEsol.", "The anisotropy is for 0 K, and includes the dipolar energy. We haven't tested the orbital moments against measurements.", "The remaining notes are on the crystal's structure and ground state.", "The gap in r²SCAN is typically 20 to 30% too narrow, by our tests.", "r²SCAN can choose the wrong magnetic order, or give one to a crystal that really has none."], "structure": {"cell": {"a": 3.561, "c": 13.677}, "sites": [["Cs", "2d", "1/3", "2/3", 0.2511], ["Gd", "1a", 0, 0, 0], ["Y", "1b", 0, 0, 0.5], ["O", "2d", "1/3", "2/3", 0.5815], ["O", "2d", "1/3", "2/3", 0.9158]], "relaxed_in": "r²SCAN", "starting_structure": "a calculated one from the Open Quantum Materials Database"}, "values": {"anisotropy_constant_MJ_per_m3": 0.035, "anisotropy_energy_meV_per_magnetic_atom": 0.032, "easy_axis": "a", "hard_axis": "[0.50 1 −0.01]", "direction_is_clear_of_the_known_error": false, "orbital_moments_μB": {"spins along a": {"Gd": 0.016}, "spins along [0.09 0.18 1]": {"Gd": 0.018}}}, "ground_state": {"method": "r²SCAN", "program": "dft", "energy_above_hull_meV_per_atom": 2, "magnetic_order": "antiferromagnetic"}, "notes_on_the_results": {"notes": ["In the calculated order, spins are opposed in 2/3 of the Gd–Gd pairs at 3.56 Å. The real crystal's pattern can be another.", "Spin–orbit coupling is added to the collinear state by second variation, and then self-consistently. In r²SCAN the spin moments within atomic spheres are Gd ±6.87 μB. Without spin–orbit coupling, and on a rough k-mesh, the gap is about 3.3 eV. With the coupling, the narrowest in the self-consistent runs is 3.23 eV.", "The easiest direction comes out as a. Spins along [0.09 0.18 1] cost 0.0324 meV per magnetic atom more, and along [0.50 1 −0.01], the hardest, 0.3147. The barrier between the first two is K = 0.0346 MJ/m³. K is less than semilocal functionals can miss by for half-filled f shells, so which direction is easier isn't settled. The order has less symmetry than the crystal, and this is for the domain whose spins are reversed by the shortest step along [110] and kept by that along a.", "In meV per magnetic atom, the energy along [0.09 0.18 1] less that along a is made of −0.044 from spin–orbit coupling in second variation, +0.009 from making it self-consistent and +0.068 from the dipolar fields between the atoms (without a sample's shape). Half the change in each element's spin–orbit energy is Cs +0.000, Gd −0.002, Y +0.000, O −0.008. That splits what two elements cause together equally between them, and would add up to the first part if second order were exact. Here the shares add up to −0.011, which is far from it, so they are at best a rough guide to which element causes the anisotropy.", "Orbital moments are means over a site's atoms, projected on orthogonalised (Löwdin) atomic orbitals, in second variation, and positive where parallel to the atom's spin.", "The dipolar part is summed over the spin density of the run without spin–orbit coupling. It leaves out each atom's field on itself, taking an atom to be all the points that lie nearest to it. With touching spheres as the atoms, it would be +0.065 meV per magnetic atom, in place of +0.068.", "In its projected form, r²SCAN sees the spin density only along the direction that is being tested, so a tilt of the spins away from that direction has no exchange field.", "The finest k-mesh has 392 points, with a smearing of 0.05 eV. The directions are compared by their free energies at that smearing. The PAW data and the cutoff, of 594 eV, are the defaults of the DFT code."]}, "run_times": {"this_property": ["r²SCAN single point (16 atoms, 49 k-points, spin-polarised): 18 s on 16 vCPUs (Intel Xeon).", "NumPy and SciPy, dipolar sum over the spin density: 9 s on 16 vCPUs (Intel Xeon).", "r²SCAN single point with force-theorem magnetic anisotropy, continued from the converged state, 2 runs (16 atoms, 49 k-points, spin-polarised): 48 s and 2.8 min (392-point k-mesh for the non-self-consistent bands) on 16 vCPUs (Intel Xeon).", "r²SCAN+SOC single point, 4 runs (16 atoms, 392 k-points, non-collinear): 5.4 to 6.3 min each on 16 vCPUs (Intel Xeon), summing to 24 min.", "Together these used 7.3 vCPU-hours."]}}